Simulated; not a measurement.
{"material": "amorphous SiO₂/largely crystalline HfO₂ with an oxide layer of 75% Ca and 25% Sc", "family": "dipole layers between amorphous silica and largely crystalline hafnia", "design": {"dopant": "Ca", "codopant": "Sc", "share": 25}, "added_cations_1e14_per_cm2": {"Ca": 5.44, "Sc": 1.81}, "method": "Learned potentials made this structure. NEP89 quenched the two films, and PET-MAD relaxed them, and then, with every mass set to 25 u, melted the middle of the stack at 5000 K, held it at 3200 K for 4.5 ps, cooled it to 1400 K in 9 ps and then to 100 K, and relaxed it. r²SCAN at 500 eV (PAW, Γ point, dipole correction) then relaxed it for up to 12 steps, towards 0.12 eV/Å. Atoms tagged 0 stayed where the potentials put them, and those tagged 2 moved as one body. The undoped stacks' and crystalline oxides' values were calculated beforehand in the DFT code, with the same PAW files. A threshold shift is the vacuum step of a blank, which is the same stack with a layer of HfO₂, less this stack's.", "check_against_measurements": "This method missed its check: for six elements, differences between mean shifts were 0.32 V off, where 0.25 was allowed and predicting no change gives 0.44. That supports a large change's direction, and not its size. The other quantities are unchecked. No measured shift was compared for Ca. Measured with Sc alone, in other stacks: −0.05 V for a whole film of its oxide, with fixed charge taken out (Adachi et al., ECS Transactions 11(4), 157, 2007).", "limits": "There is no silicon channel, gate metal or fixed charge, and the layer was put at the interface by hand. The potentials have no explicit long-range electrostatics. PET-MAD's energies favour large dipoles more than r²SCAN's do, so it probably exaggerates differences between layers. The slab's free faces can set its gap. The melt's height is fixed by an assumed volume for each oxide, which the added thickness mostly repeats.", "note": "This is one small glass. Its step scatters from glass to glass by 0.6 to 1.2 V, depending on the layer, so only the mean of many is a prediction. A state's shares are as the DFT code divides it among the atoms, and another division would give other shares.", "zero_of_the_shifts": "The blank only adds HfO₂ to HfO₂, which should shift nothing, yet its vacuum step lies 0.26 ± 0.05 V from that of the stack with no layer, for an unknown cause. So the zero of these shifts is unsure by about that much, and those from the blank were mostly more negative than the measured ones.", "threshold_shift_of_all_cells_V": {"mean": -0.64, "standard_error": 0.078, "cells": 128, "mean_from_the_stack_with_no_layer": -0.376}, "r2SCAN": {"vacuum_step_hafnia_less_silica_eV": -0.904, "slab_gap_eV": 3.601, "highest_filled_state_shares": {"Si": 0.0, "O": 0.93, "Hf": 0.02, "Ca": 0.03, "Sc": 0.02}, "lowest_empty_state_shares": {"Si": 0.37, "O": 0.54, "Hf": 0.01, "Ca": 0.03, "Sc": 0.05}, "threshold_shift_V": -1.028, "largest_force_left_eV_per_angstrom": 0.095, "dopants": {"Ca": {"effective_coordination_number": 4.6, "oxygen_bond_angstrom": 2.339, "share_of_its_oxygens_on_Si": 0.45, "share_of_its_oxygens_on_Hf": 0.68}, "Sc": {"effective_coordination_number": 4.22, "oxygen_bond_angstrom": 1.994, "share_of_its_oxygens_on_Si": 0.33, "share_of_its_oxygens_on_Hf": 0.67}}, "Si_O_Si_bridges": 42, "oxygens_on_one_Si": 12, "O_O_bonds": 0}, "structure_from_the_learned_potentials": {"cell_angstrom": [10.5, 10.5, 29.0], "elements": "Si O O O O Si Si O O O Si O Si O O Si Si O Si Si O O O O O O O Si O O Si O O O O O O O Si O Si Si O O Si O Si O O O O Si O O O O Si O O O Si O O Si O O Si O O Si Si Si O Hf Hf O O O O O O O O Hf O Hf O O O O O Hf O Hf O Hf O O O O O Hf Hf O O Hf Hf O O O O O Hf Hf O O O O Hf Hf O O O O Hf Hf O O O O Hf Hf O O Hf Hf O Hf Hf O O O Hf O Ca O Sc O Ca O Ca O Ca Ca O O O O Sc O Ca", "tags": "00000101101101110010101010110010110000110110010101101101111000011010010022122212111111222121212112212111221211122211112212211211122222211221221111111111111111111", "positions_angstrom": [[2.89, 8.423, 5.976], [7.888, 6.806, 6.324], [8.286, 2.009, 7.302], [9.665, 8.575, 5.828], [4.387, 8.602, 5.401], [10.359, 8.307, 11.484], [6.776, 9.222, 8.857], [4.315, 3.523, 10.061], [3.799, 2.529, 12.414], [8.072, 8.752, 7.994], [3.568, 8.5, 15.865], [0.061, 3.905, 13.18], [1.938, 3.24, 7.043], [7.413, 10.489, 9.647], [7.324, 9.075, 14.552], [8.826, 6.148, 10.065], [1.843, 8.073, 8.517], [3.144, 2.26, 6.563], [7.638, 8.82, 13.005], [1.388, 6.0, 6.518], [6.195, 1.867, 10.735], [4.971, 0.527, 5.811], [8.593, 1.474, 11.857], [1.742, 9.541, 5.619], [9.792, 5.391, 11.13], [8.966, 5.626, 8.512], [7.21, 6.118, 10.517], [0.322, 4.232, 11.665], [0.643, 9.047, 7.976], [0.4, 2.81, 6.739], [0.926, 2.414, 9.501], [2.182, 4.626, 6.28], [6.682, 7.509, 12.557], [1.383, 5.646, 15.914], [7.006, 9.18, 5.566], [5.868, 2.868, 6.255], [1.496, 6.551, 8.049], [10.315, 5.756, 6.22], [2.92, 7.876, 11.486], [6.039, 8.285, 9.944], [8.16, 8.385, 6.399], [7.4, 0.773, 11.109], [10.447, 3.121, 10.52], [10.125, 0.452, 6.348], [8.85, 5.644, 6.889], [5.006, 4.27, 14.184], [0.329, 9.528, 6.438], [2.414, 8.119, 9.982], [4.987, 1.571, 8.314], [2.187, 1.85, 10.485], [4.333, 9.766, 15.17], [9.874, 1.693, 7.32], [0.412, 9.747, 11.108], [7.01, 9.99, 12.098], [2.157, 7.042, 5.541], [4.363, 6.966, 11.426], [6.028, 7.168, 11.081], [2.011, 4.348, 11.393], [2.043, 8.86, 15.424], [5.635, 9.435, 7.731], [4.702, 1.822, 6.722], [6.578, 3.609, 8.617], [3.113, 8.473, 7.593], [4.612, 2.743, 13.87], [9.264, 8.418, 12.743], [1.97, 3.516, 8.628], [3.13, 3.193, 11.112], [10.328, 1.296, 8.805], [8.047, 4.34, 6.425], [5.557, 2.621, 9.46], [7.188, 3.207, 7.147], [5.518, 9.542, 6.117], [3.368, 2.086, 21.772], [10.367, 0.616, 23.165], [5.492, 7.168, 17.847], [6.863, 2.086, 21.776], [5.112, 4.573, 23.542], [5.118, 7.014, 23.592], [1.407, 1.194, 16.44], [5.119, 9.823, 23.538], [9.519, 7.642, 10.253], [9.312, 6.574, 15.254], [8.583, 9.043, 19.849], [3.392, 9.613, 19.455], [4.832, 0.544, 19.477], [2.541, 0.569, 15.071], [10.364, 4.614, 21.585], [10.362, 7.337, 21.779], [10.373, 9.865, 21.58], [6.515, 9.03, 17.585], [1.62, 9.82, 23.536], [3.241, 4.548, 19.449], [3.365, 4.614, 21.586], [10.419, 4.713, 19.453], [10.365, 2.088, 21.778], [6.739, 9.843, 19.405], [1.532, 3.3, 19.945], [3.366, 7.335, 21.782], [8.613, 4.573, 23.54], [8.691, 3.665, 19.907], [6.87, 7.333, 21.773], [6.271, 0.256, 15.391], [10.453, 9.811, 19.317], [7.203, 1.138, 18.725], [1.62, 1.762, 23.588], [3.368, 0.616, 23.163], [5.354, 2.125, 18.339], [8.612, 7.018, 23.599], [6.862, 3.434, 17.778], [6.664, 6.462, 16.514], [0.019, 3.522, 17.789], [3.372, 9.86, 21.581], [6.866, 5.867, 23.169], [8.614, 3.203, 22.067], [5.111, 3.59, 19.916], [3.284, 3.057, 17.992], [6.741, 6.45, 19.151], [4.169, 7.057, 15.531], [6.864, 0.618, 23.167], [8.615, 8.453, 22.064], [5.096, 8.504, 19.907], [1.613, 4.57, 23.54], [8.62, 9.826, 23.532], [1.896, 0.457, 19.243], [10.005, 5.023, 16.192], [1.615, 8.451, 22.064], [10.417, 8.79, 17.706], [9.701, 5.94, 18.008], [1.647, 8.565, 19.919], [5.113, 1.766, 23.595], [5.115, 3.205, 22.067], [5.118, 8.451, 22.066], [1.609, 7.012, 23.594], [6.866, 9.863, 21.584], [10.361, 5.866, 23.17], [1.397, 2.045, 18.202], [8.02, 0.948, 16.022], [1.616, 3.204, 22.065], [3.363, 5.865, 23.172], [3.583, 8.609, 17.556], [8.614, 1.766, 23.594], [6.867, 4.611, 21.585], [8.545, 2.237, 17.442], [9.975, 1.125, 18.522], [6.118, 6.224, 14.497], [9.014, 3.35, 15.741], [1.899, 0.221, 11.829], [1.295, 0.744, 13.576], [0.676, 7.342, 14.4], [5.114, 1.179, 16.69], [1.503, 7.25, 17.816], [1.291, 7.455, 12.092], [9.454, 2.074, 13.828], [3.446, 4.684, 15.964], [4.007, 5.74, 18.064], [3.396, 2.386, 14.909], [1.64, 5.774, 19.446], [3.201, 9.272, 12.206], [6.94, 4.601, 19.484], [5.777, 1.609, 14.006], [8.475, 7.797, 17.015]]}, "structure_after_r2SCAN": {"cell_angstrom": [10.5, 10.5, 29.0], "elements": "Si O O O O Si Si O O O Si O Si O O Si Si O Si Si O O O O O O O Si O O Si O O O O O O O Si O Si Si O O Si O Si O O O O Si O O O O Si O O O Si O O Si O O Si O O Si Si Si O Hf Hf O O O O O O O O Hf O Hf O O O O O Hf O Hf O Hf O O O O O Hf Hf O O Hf Hf O O O O O Hf Hf O O O O Hf Hf O O O O Hf Hf O O O O Hf Hf O O Hf Hf O Hf Hf O O O Hf O Ca O Sc O Ca O Ca O Ca Ca O O O O Sc O Ca", "tags": "00000101101101110010101010110010110000110110010101101101111000011010010022122212111111222121212112212111221211122211112212211211122222211221221111111111111111111", "positions_angstrom": [[2.89, 8.423, 5.976], [7.888, 6.806, 6.324], [8.286, 2.009, 7.302], [9.665, 8.575, 5.828], [4.387, 8.602, 5.401], [10.28, 8.271, 11.495], [6.776, 9.222, 8.857], [4.297, 3.501, 10.064], [3.696, 2.414, 12.36], [8.072, 8.752, 7.994], [3.324, 8.313, 15.809], [0.026, 3.83, 13.137], [1.938, 3.24, 7.043], [7.4, 10.471, 9.664], [7.173, 8.922, 14.553], [8.763, 6.126, 10.067], [1.843, 8.073, 8.517], [3.144, 2.26, 6.563], [7.557, 8.74, 13.013], [1.388, 6.0, 6.518], [6.181, 1.846, 10.737], [4.971, 0.527, 5.811], [8.581, 1.45, 11.841], [1.742, 9.541, 5.619], [9.72, 5.385, 11.156], [8.966, 5.626, 8.512], [7.138, 6.074, 10.471], [0.272, 4.216, 11.635], [0.643, 9.047, 7.976], [0.4, 2.81, 6.739], [0.9, 2.428, 9.475], [2.182, 4.626, 6.28], [6.611, 7.448, 12.516], [1.104, 5.443, 15.917], [7.006, 9.18, 5.566], [5.868, 2.868, 6.255], [1.496, 6.551, 8.049], [10.315, 5.756, 6.22], [2.843, 7.854, 11.493], [6.024, 8.272, 9.926], [8.16, 8.385, 6.399], [7.377, 0.744, 11.127], [10.396, 3.172, 10.436], [10.125, 0.452, 6.348], [8.85, 5.644, 6.889], [4.814, 4.128, 14.175], [0.329, 9.528, 6.438], [2.379, 8.153, 9.986], [4.987, 1.571, 8.314], [2.128, 1.834, 10.446], [4.136, 9.568, 15.15], [9.874, 1.693, 7.32], [0.337, 9.703, 11.11], [6.993, 9.96, 12.124], [2.157, 7.042, 5.541], [4.294, 6.949, 11.394], [5.962, 7.133, 11.039], [1.97, 4.32, 11.364], [1.818, 8.692, 15.312], [5.635, 9.435, 7.731], [4.702, 1.822, 6.722], [6.578, 3.609, 8.617], [3.113, 8.473, 7.593], [4.449, 2.6, 13.847], [9.19, 8.351, 12.766], [1.97, 3.516, 8.628], [3.08, 3.154, 11.078], [10.328, 1.296, 8.805], [8.047, 4.34, 6.425], [5.555, 2.616, 9.467], [7.188, 3.207, 7.147], [5.518, 9.542, 6.117], [3.075, 1.863, 21.742], [10.074, 0.393, 23.136], [5.221, 6.973, 17.835], [6.57, 1.863, 21.747], [4.82, 4.35, 23.512], [4.825, 6.792, 23.563], [1.182, 1.025, 16.376], [4.826, 9.6, 23.508], [9.419, 7.628, 10.265], [9.058, 6.382, 15.191], [8.304, 8.847, 19.806], [3.109, 9.401, 19.433], [4.546, 0.331, 19.413], [2.347, 0.398, 15.043], [10.071, 4.391, 21.555], [10.069, 7.114, 21.75], [10.08, 9.642, 21.551], [6.246, 8.829, 17.574], [1.327, 9.597, 23.506], [2.957, 4.329, 19.411], [3.072, 4.392, 21.557], [10.13, 4.496, 19.431], [10.072, 1.866, 21.749], [6.456, 9.651, 19.382], [1.249, 3.074, 19.908], [3.073, 7.112, 21.753], [8.32, 4.35, 23.511], [8.405, 3.433, 19.866], [6.577, 7.11, 21.744], [6.055, 0.098, 15.351], [10.179, 9.592, 19.281], [6.923, 0.952, 18.715], [1.327, 1.539, 23.559], [3.075, 0.393, 23.134], [5.076, 1.916, 18.294], [8.319, 6.795, 23.57], [6.574, 3.237, 17.739], [6.397, 6.291, 16.487], [-0.261, 3.319, 17.76], [3.079, 9.637, 21.552], [6.573, 5.644, 23.139], [8.321, 2.98, 22.038], [4.818, 3.368, 19.878], [3.005, 2.863, 17.939], [6.413, 6.224, 19.152], [3.892, 6.86, 15.453], [6.572, 0.395, 23.138], [8.322, 8.23, 22.035], [4.809, 8.297, 19.872], [1.32, 4.347, 23.511], [8.327, 9.603, 23.503], [1.622, 0.24, 19.179], [9.718, 4.848, 16.192], [1.322, 8.228, 22.035], [10.173, 8.583, 17.668], [9.396, 5.742, 17.999], [1.364, 8.348, 19.883], [4.82, 1.544, 23.565], [4.822, 2.982, 22.037], [4.826, 8.228, 22.036], [1.316, 6.789, 23.565], [6.573, 9.64, 21.554], [10.068, 5.643, 23.141], [1.114, 1.834, 18.164], [7.775, 0.745, 16.053], [1.323, 2.981, 22.035], [3.07, 5.642, 23.142], [3.305, 8.416, 17.5], [8.321, 1.543, 23.564], [6.574, 4.388, 21.556], [8.279, 2.054, 17.44], [9.714, 0.912, 18.477], [5.923, 6.094, 14.453], [8.786, 3.151, 15.698], [1.826, 0.198, 11.798], [1.139, 0.65, 13.528], [0.465, 7.09, 14.352], [4.86, 1.01, 16.618], [1.254, 7.031, 17.816], [1.212, 7.397, 12.057], [9.457, 1.964, 13.818], [3.193, 4.502, 15.928], [3.708, 5.557, 18.038], [3.205, 2.21, 14.835], [1.35, 5.543, 19.426], [3.11, 9.241, 12.232], [6.647, 4.375, 19.464], [5.612, 1.467, 13.964], [8.213, 7.661, 16.932]]}, "run_times": ["melt and quench of 2 cells with the learned potential PET-MAD, 64 runs (161 atoms): 2,062 to 7,058 s each on 4 vCPUs (AMD EPYC, Intel Xeon).", "r²SCAN relaxation, 128 runs (161 atoms): 92 to 856 s each on 16 vCPUs (AMD EPYC, Intel Xeon).", "HSE06 single point, 4 runs (161 atoms): 427 to 442 s each on 16 vCPUs (AMD EPYC)."]}